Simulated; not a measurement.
{"formula": "Au", "space_group": "Fm-3m", "property": "dilute substitutional solute", "of": {"solute": "Zr"}, "method": {"name": "r²SCAN supercell, relaxed in a fixed cell and corrected for its strain", "program": "dft", "known_error": "In pure non-magnetic metals, plain r²SCAN missed 22 measured heats of solution by 0.13 eV on average and up to 0.5, 32 changes of volume by 0.6 Å³ and up to 3.8, with transition metals' the worst, and 18 bindings with a vacancy by 0.07 eV and up to 0.2, and all three heats at saturation were 0.3 to 0.7 eV too high."}, "notes": ["One atom of Zr took the place of one of Au in a supercell of 48 atoms that repeats every 10.1 Å, and the atoms were relaxed in the fixed cell.", "No site between the atoms was calculated. Each relaxation kept its starting symmetry, so a lower form with less would have been missed. Zero-point motion and the entropy of vibrations are left out.", "The values leave out spin–orbit coupling."], "structure": {"cell": {"a": 4.124}, "sites": [["Au", "4a", 0, 0, 0]], "relaxed_in": "r²SCAN", "starting_structure": "a measured one from the Crystallography Open Database"}, "values": {"replaces": "Au", "heat_of_solution_from_its_element_eV": -1.84, "heat_of_solution_at_saturation_eV": 0.49, "change_of_volume_Å3_per_solute_atom": 3.7, "strongest_binding_with_a_neighbouring_vacancy_eV": -0.13}, "ground_state": {"method": "r²SCAN", "program": "dft", "energy_above_hull_meV_per_atom": 0, "magnetic_order": "none"}, "notes_on_the_results": {"notes": ["Its heat of solution is −1.84 eV, counted from ω-Zr (space group P6/mmm, lower in r²SCAN than its usual form), so dissolving it gives off heat. At saturation the heat is 0.49 eV, with a chemical potential, counted from the element at 0 K, of −2.32 eV for Zr, in equilibrium with solid ZrAu₄ from the Materials Project. The higher that is, the less dissolves.", "Relaxing moves the nearest atoms: 12 Au by 0.01 Å inwards on average. By the cell's stress and the host's bulk modulus, each atom of Zr would swell the crystal by 3.7 Å³, or 21% of a mean atom's volume. The Zr has next to no moment.", "Its binding energy with a vacancy of Au at 2.92 Å is −0.13 eV, so they repel. There the Zr moves 0.05 Å towards the empty site. That is counted from the solute and the vacancy in cells of their own, with every cell corrected for its strain."]}, "run_times": {"this_property": ["Choice of a supercell: 2 s on 16 vCPUs (AMD EPYC).", "r²SCAN single point, 3 runs (1 atom, 8,640 k-points): 40 to 45 s each on 4 vCPUs (AMD EPYC), summing to 2.2 min.", "r²SCAN single point, 5 runs: from 2.4 min (48 atoms, 3×3×3 k-mesh, spin-polarised) to 5.7 min (47 atoms, 180 k-points) on 16 vCPUs (AMD EPYC), summing to 19 min.", "r²SCAN relaxation in a fixed cell, 6 runs (3×3×3 k-mesh): from 38 s (48 atoms, 4 steps) to 2.3 min (47 atoms, 4 steps) on 16 vCPUs (AMD EPYC), summing to 7.3 min.", "Together these used 7.1 vCPU-hours.", "Its runs, timed or not, include those on the perfect crystal, but not any shared ones behind its elements' energies and its competing phases."]}}